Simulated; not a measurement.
{"formula": "Fr2TlMo3F12", "space_group": "R-3m", "property": "relaxed structure and formation energy", "method": {"name": "r²SCAN+U (U = 2.7 eV on Mo)", "program": "our DFT code", "known_error": "On oxides and halides with a U in our tests, it missed measured formation enthalpies by 0.03 eV per atom and volumes by 1% on average."}, "notes": ["A learned potential took the relaxation's first steps, and DFT finished it. No distortion of lower symmetry was looked for, except any that an order of spins or orbitals brings, so the crystal may be unstable against one.", "The values with spin–orbit coupling rest on a further run, with no atom moved and the spins started along c. All the others leave it out. In our tests on six compounds, our DFT code and VASP differed by 0.01 eV per atom on average in the coupling's effect on the formation energy.", "The hull is built from a list of measured and predicted phases of these elements, in the same method. Most of those were relaxed by a learned potential and then loosely by DFT, which in a few left the potential's cell as it was.", "The energies of the metals with a U, and of O₂, F₂ and Cl₂, each have a shift that is fitted to measured formation enthalpies.", "In our tests on fluorides of Cr and Co, the method favoured the metal's higher valence by about 0.2 eV per metal atom, which bears on the energy above the hull.", "A label such as F1 counts that element's sites, in the structure's order.", "Our list of phases has no other structure of this formula, so none was compared.", "Nearly all the compounds of Fr from which the hull is built are copies of like elements' compounds, so a missing competing phase is likelier than usual.", "Francium has no stable isotope, so this crystal is radioactive.", "The gap in r²SCAN+U may be too narrow, but a U on Mo or W can also open a gap in a crystal that is really a metal.", "r²SCAN+U can choose the wrong magnetic order, or give one to a crystal that really has none."], "caution": "Some of these results are doubtful; see the notes after them.", "structure": {"cell": {"a": 7.857, "c": 19.569}, "sites": [["Fr", "6c", 0, 0, 0.3824], ["Tl", "3a", 0, 0, 0], ["Mo", "9d", 0.5, 0, 0.5], ["F", "18h", 0.1303, 0.8697, 0.1538], ["F", "18h", 0.1494, 0.8506, 0.7304]], "relaxed_in": "r²SCAN+U (U = 2.7 eV on Mo)", "before_relaxation": {"source": "a guess, made by putting other elements into another crystal's structure, with its cell estimated from like compounds, by learned potentials and a fit to DFT's volumes", "space_group": "R-3m", "cell": {"a": 7.919, "c": 19.604}, "sites": [["Fr", "6c", 0, 0, 0.3823], ["Tl", "3a", 0, 0, 0], ["Mo", "9d", 0.5, 0, 0.5], ["F", "18h", 0.1222, 0.8778, 0.1562], ["F", "18h", 0.1463, 0.8537, 0.7316]]}}, "values": {"formation_energy_eV_per_atom": -2.777, "energy_above_hull_meV_per_atom": 3, "band_gap_eV": 3.51, "gap_is_direct": false, "least_direct_gap_eV": 3.57, "density_g_per_cm3": 5.55, "volume_Å3_per_atom": 19.38, "magnetic_order": "ferrimagnetic", "kind_of_order_is_decided_in_this_method": false, "net_moment_μB_per_formula_unit": 3.0, "formation_energy_with_spin_orbit_eV_per_atom": -2.765, "band_gap_with_spin_orbit_eV": 3.46, "dimensions_of_bonding": 3, "is_polar": false, "nearest_neighbours_Å": {"Mo–F": 2.03, "Tl–F": 2.8, "Fr–F": 3.0}, "neighbours": {"Fr": "9 F (3 at 3.00, 3 at 3.44 and 3 at 3.76 Å) [6 more F at 3.95 Å]", "Tl": "6 F at 2.80 Å [TlF₆ octahedron, angles 78 to 102°]", "Mo": "6 F (2 at 2.03 and 4 at 2.08 Å) [MoF₆ octahedron, angles 85 to 95°]", "F1": "2 Mo at 2.08 Å (141° apart) and 2 Fr at 3.44 and 3.76 Å", "F2": "1 Mo at 2.03 Å, 1 Tl at 2.80 Å and 1 Fr at 3.00 Å"}, "shortest_distances_of_other_pairs_Å": {"Mo–Mo": 3.93, "Tl–Mo": 3.97}, "lowest_mixture_of_other_formulas": [{"formula": "FrMoF4", "space_group": "P4/mbm", "share_of_atoms": 0.667, "formation_energy_eV_per_atom": -2.903, "structure_is_by_analogy": true}, {"formula": "Tl2MoF5", "space_group": "C2/c", "share_of_atoms": 0.222, "formation_energy_eV_per_atom": -2.404, "structure_is_from": "Alexandria"}, {"formula": "MoF3", "space_group": "R-3c", "share_of_atoms": 0.111, "formation_energy_eV_per_atom": -2.795, "structure_is_from": "the Materials Project"}], "energy_above_that_mixture_meV_per_atom": 3}, "notes_on_the_results": {"notes": ["Through its 6 F, Tl shares corners with 6 Mo. Through its 6 F, Mo shares corners with 2 Tl and 4 Mo (Mo–F–Mo 141°). That count leaves out Fr.", "The formation energy is relative to bcc Fr (a calculated form, as the solid has never been made), hcp Tl, Mo's fitted energy and F₂'s fitted energy.", "The relaxed crystal is itself among the listed phases, one built by analogy with a form of Cs₂TlMo₃F₁₂.", "The magnetic order is undecided, since the lowest states are too close to rank with confidence.", "The gap depends on the order: in r²SCAN+U and on the same k-points, another state, with opposed spins and no net moment, has a gap that is 0.36 eV wider.", "In its magnetic order, a distortion strains the crystal by up to 0.3% and shifts atoms by up to 0.02 Å, which is averaged out in the structure that is given.", "Occupations of the d shells' natural orbitals, out of 1 for each spin, with U = 2.7 eV on Mo: Mo, majority 0.99, 0.98 × 2, 0.25, 0.20 and minority 0.22, 0.18, 0.10 × 2, 0.07.", "The band gap is indirect, from Γ to the zone-boundary point k = (0, 0, 1.5). Both edges of the gap belong to the majority spin. The least direct gap within one spin lies at the zone-boundary point k = (0, 0, 1.5). Here k is in the reciprocal axes of the conventional cell."]}, "run_times": {"relaxation_and_ground_state": ["The learned potential PET-MAD, first guess at the structure, which DFT may not use (18 atoms): 15 s on 4 vCPUs (AMD EPYC).", "Our DFT code, r²SCAN+U single point, 6 runs: from 23 s (18 atoms, 3×3×3 k-mesh, light settings) to 85 s (36 atoms, 16 k-points, spin-polarised, light settings) on 4 vCPUs (Intel Xeon), summing to 5.1 min.", "Our DFT code, r²SCAN+U single point, 3 runs (36 atoms, 16 k-points, spin-polarised, light settings): 24 to 29 s each on 16 vCPUs (Intel Xeon), summing to 79 s.", "Our DFT code, r²SCAN+U relaxation, 5 runs (spin-polarised): from 48 s (18 atoms, 5×5×5 k-mesh, 2 steps) to 6.8 min (36 atoms, 64 k-points, 5 steps) on 16 vCPUs (Intel Xeon), summing to 13 min.", "Our DFT code, r²SCAN+U single point with band energies, 3 runs (18 atoms, spin-polarised): from 32 s (16 k-points, bands at 15 k-points) to 97 s (128 k-points, bands at 22 k-points) on 16 vCPUs (Intel Xeon), summing to 3.6 min.", "Our DFT code, r²SCAN+U+SOC single point with band energies (18 atoms, 16 k-points, bands at 15 k-points): 2.4 min on 16 vCPUs (Intel Xeon).", "Together these used 5.8 vCPU-hours."]}}